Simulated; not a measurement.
{"formula": "PuFeH5", "space_group": "Immm", "property": "relaxed structure and formation energy", "method": {"name": "r²SCAN", "program": "dft", "known_error": "On compounds of Pa to Cm in our tests, with or without rVV10, it missed over 50 measured formation enthalpies by 0.07 to 0.08 eV per atom and 147 volumes by 2.2% on average."}, "notes": ["A learned potential took the relaxation's first steps, and DFT finished it. No distortion of lower symmetry was looked for, except any that an order of spins or orbitals brings, so the crystal may be unstable against one.", "The values with spin–orbit coupling rest on a further run, with no atom moved and the spins started along c. All the others leave it out. With Pa to Cm we haven't tested the coupling's effect on the formation energy against measurement, and it can differ much between functionals and between programs.", "The hull is built from a list of measured and predicted phases of these elements, in the same method. Most of those were relaxed by a learned potential and then loosely by DFT, which in a few left the potential's cell as it was.", "In our tests the cohesive energies of 22 transition metals missed by 0.4 eV per atom on average, and a compound carries its elements' errors in proportion.", "In our tests the cohesive energies of Th to Cm missed by up to 1 eV per atom.", "The density takes Pu's mass number as 244.", "The states at the Fermi level are averaged over about 0.1 eV.", "The formation energy leaves out zero-point energy, which matters with so much hydrogen.", "A label such as H1 counts that element's sites, in the structure's order.", "Our list of phases has no other structure of this formula, so none was compared.", "A partly filled 5f shell has several states in r²SCAN, and a calculation can end in one that is up to 0.1 eV per atom above the lowest, with another gap and another ranking of the magnetic orders. In our tests, r²SCAN's volumes for metals with moments on plutonium ran from 6% too small to 10% too large.", "The moments on plutonium are the spins alone, without the orbital moment, which opposes the spin and is usually as large or larger. The real moments on plutonium, and their order, may be quite different, and in many such metals they vanish. With five 5f electrons plutonium's real moment is about 1 μB at most, and with six it is zero, so a larger spin here doesn't mean a larger real moment.", "Plutonium has no stable isotope, so this crystal is radioactive.", "DFT can miss strong correlation in the 5f bands of plutonium, so the real states at the Fermi level may be quite different.", "r²SCAN can give a metal moments that are too large, or that the real one lacks, and can choose the wrong order.", "r²SCAN puts the magnetic metals Cr, Fe and Co too low in energy beside many of their compounds, so this crystal's energy above the hull may be too high."], "caution": "Some of these results are doubtful; see the notes after them.", "structure": {"cell": {"a": 3.598, "b": 4.681, "c": 6.624}, "sites": [["Pu", "2a", 0, 0, 0], ["Fe", "2c", 0.5, 0.5, 0], ["H", "2d", 0.5, 0, 0.5], ["H", "8l", 0, 0.2463, 0.3375]], "relaxed_in": "r²SCAN", "before_relaxation": {"source": "a calculated one from the Alexandria database", "left_out_as_compressed": true, "compared_with": "the relaxed cell, which is over 3% larger"}}, "values": {"formation_energy_eV_per_atom": -0.273, "energy_above_hull_meV_per_atom": 65, "cohesive_energy_eV_per_atom": 3.07, "band_gap_eV": 0.0, "states_at_fermi_level_per_eV_per_atom": 0.44, "unenhanced_sommerfeld_coefficient_mJ_per_K2_per_mol_of_atoms": 1.05, "density_g_per_cm3": 9.08, "volume_Å3_per_atom": 7.97, "magnetic_order": "ferrimagnetic", "kind_of_order_is_decided_in_this_method": false, "net_moment_μB_per_formula_unit": 4.38, "formation_energy_with_spin_orbit_eV_per_atom": -0.273, "band_gap_with_spin_orbit_eV": 0.0, "states_at_fermi_level_with_spin_orbit_per_eV_per_atom": 0.48, "dimensions_of_bonding": 3, "is_polar": false, "nearest_neighbours_Å": {"Fe–H": 1.58, "Pu–H": 2.34}, "neighbours": {"Pu": "14 H (2 at 2.34, 8 at 2.41 and 4 at 2.52 Å), 4 Fe at 2.95 Å and 2 Pu at 3.60 Å [2 more Fe at 3.31 Å]", "Fe": "6 H (4 at 1.58 and 2 at 1.80 Å) and 4 Pu at 2.95 Å [FeH₆ octahedron, uneven bonds, angles 86 to 94°]", "H1": "2 Fe at 1.80 Å (180° apart) and 2 Pu at 2.34 Å", "H2": "1 Fe at 1.58 Å and 3 Pu (2 at 2.41 and 1 at 2.52 Å)"}, "shortest_distances_of_other_pairs_Å": {"Fe–Fe": 3.6}, "lowest_mixture_of_other_formulas": [{"formula": "PuH3", "space_group": "P6_3/mmc", "share_of_atoms": 0.571, "formation_energy_eV_per_atom": -0.592, "structure_is_from": "the Materials Project"}, {"formula": "H2", "share_of_atoms": 0.286}, {"formula": "Fe", "share_of_atoms": 0.143}], "energy_above_that_mixture_meV_per_atom": 65}, "notes_on_the_results": {"notes": ["Through its 14 H, Pu shares faces with 2 Pu and 4 Fe, edges with 8 Pu and 2 Fe, and corners with 2 Pu. Through its 6 H, Fe shares faces with 4 Pu, edges with 2 Pu, and corners with 2 Fe (Fe–H–Fe 180°).", "The formation energy is relative to distorted δ-Pu (not its usual form, antiferromagnetic in r²SCAN, unlike the real metal), ferromagnetic bcc Fe and H₂ molecules.", "The magnetic order is undecided, since the lowest states are too close to rank with confidence."]}, "run_times": {"relaxation_and_ground_state": ["The learned potential PET-OMat, first guess at the structure, which DFT may not use (7 atoms): 13 s on 4 vCPUs (AMD EPYC).", "r²SCAN single point, 9 runs (spin-polarised): from 15 s (7 atoms, 160 k-points) to 3.7 min (14 atoms, 288 k-points, light settings) on 4 vCPUs (Intel Xeon), summing to 9.2 min.", "r²SCAN single point, 14 runs (spin-polarised): from 5 s (14 atoms, 288 k-points, light settings) to 97 s (14 atoms, 847 k-points) on 16 vCPUs, summing to 7.9 min.", "r²SCAN relaxation, 9 runs (spin-polarised): from 34 s (7 atoms, 600 k-points, 9 steps) to 5.5 min (14 atoms, 400 k-points, 7 steps) on 16 vCPUs, summing to 17 min.", "r²SCAN single point with band energies, 2 runs (7 atoms, 2,000 k-points, spin-polarised): 15 s (bands at 596 k-points) and 30 s (bands at 27 k-points) on 16 vCPUs.", "r²SCAN single point with density of states (7 atoms, 360 k-points, 2,880-point k-mesh for the density of states, spin-polarised): 19 s on 16 vCPUs (Intel Xeon).", "r²SCAN+SOC single point with density of states (7 atoms, 360 k-points, 2,880-point k-mesh for the density of states): 76 s on 16 vCPUs (Intel Xeon).", "Together these used 7.9 vCPU-hours."]}}